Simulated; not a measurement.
{"property": "hyperfine couplings of a paramagnetic defect, as ESR and ENDOR would see them", "host": "monoclinic HfO₂", "formula": "HfO2", "defect": "Al on a site of Hf next to Si on a site of Hf", "symbol": "Al_Hf–Si_Hf", "charge": 0, "spin_S": "1/2", "method": "Every coupling is calculated by DFT, and not measured, in the plane-wave PAW program VASP 6.6.1 (a patched build), with the tensors as in Szász, Hornos, Marsman and Gali (Phys. Rev. B 88, 075202). Each is under its method's name: the screened hybrid HSE06; DD-PBE0, an unscreened hybrid with a share of 1/ε∞ = 0.22 of exact exchange (with ε∞ from r²SCAN in our DFT code); the meta-GGA r²SCAN; or the GGA PBEsol. With less exact exchange a trapped carrier tends to spread further. The cell has 144 sites, on r²SCAN's lattice from our DFT code, with the Γ point alone, a cutoff of 400 eV and the PAW files Al_GW, Hf_sv, O and Si_GW. The starting structure and the spin came from an earlier search over sites, shapes and spins, in r²SCAN and HSE06 in our DFT code. HSE06 relaxed it at that spin, aiming at forces under 0.05 eV/Å. Each method was then made self-consistent at that one structure and spin, from HSE06's orbitals. The contact term includes VASP's perturbative term for the core's polarisation at O, which VASP finds with a GGA's potential in every method. It leaves out the frozen core's polarisation at Al, Hf and Si. No quadrupole coupling is given for Hf, as the field gradient there depends too much on the PAW file or on spin–orbit coupling. The calculation is scalar-relativistic, with no spin–orbit coupling, and so has no g shift and no orbital term. It has no vibrations either. Nuclear spins, moments and abundances are from EasySpin's table, after Stone (IAEA INDC(NDS)-0658 and 0650).", "lab_check": "For nuclei other than transition-metal guests' own, the method passed its check against 73 measured couplings of 45 centres: HSE06's median error in a coupling's size was 7%, with 65 within 30%. DD-PBE0's was 7%, r²SCAN's 10% and PBEsol's 19%. HSE06's median error in 16 measured quadrupole couplings' sizes was 8%, and 58 of 71 centres had the point group of their source's model. Signs weren't checked, and many of the measured values were read from abstracts or from others' tables. Another 8 measured centres have no finished calculation.", "known_error": "In tests in HSE06 on a few centres, the largest coupling of the atom with the most spin changed by up to 7% in a cell twice as large (5 centres, in SiC, AlN, Si₃N₄ and HfO₂), by up to 3% with a higher cutoff and finer grids (9 centres), and by under 1% when relaxed further (10). In the first two of those tests, weaker couplings changed by up to 11% and 6%. All of those were at the Γ point. For five more centres in smaller cells of InGaZnO₄, In₂O₃ and ZnO, three of them at a mean-value point, the higher cutoff and finer grids changed none by over 4%. In narrower gaps the spin reaches further, and the errors are larger: for Se⁺ in Si, in PBEsol, 512 sites on a mesh changed the nearest Si's coupling by about 20%, and a weaker one by over a factor of two. Each PAW file was tested on a few small radicals or free ions, against all-electron X2C in PySCF in the same functional, with the coupling's operator by our own code. Each isotope below has VASP's error in a for the worst test with s-like spin, and for the worst with pure p or d spin, whose a comes from polarisation alone, where there was such a test. Those errors are percentages of the all-electron HSE06 value, and a positive one lies on the side away from zero. With p or d spin, much of r²SCAN's and PBEsol's difference from HSE06 in a is this error in the core's treatment, so b and the atoms' spins compare the functionals more fairly. The field gradients weren't tested in that way. Quadrupole couplings of B, Zn, Ga, Ge and In may be somewhat off. Searching 61 defects again, with three times the random moves, found a lower state at 7 of their 183 stable charges (4%).", "definitions": "Couplings are for H = S·A·I, with the state's whole spin S, and include the sign of the isotope's magnetic moment. The isotropic part a is the contact term. The axial part b is half of the dipolar principal value of largest size, so an axial tensor has a + 2b along its axis and a − b across it. At g = 2, 28.0 MHz splits a line by 1 mT. Vzz is the electric field gradient's principal value of largest size, and η is |Vxx − Vyy|/|Vzz|. In the methods other than HSE06, b and Vzz are from the principal values whose axes lie nearest to HSE06's. An atom's spin is the net spin, in electrons, of all the space that is nearer to it than to any other atom, so a vacancy's is shared among its neighbours. The parts by angular momentum are those within its PAW sphere, which misses much of a diffuse orbital and can take in some of a neighbour's. Places are in Å from the defect's middle. They and the axes are in the Cartesian frame of the primitive cell below. A small v is a vacancy.", "notes": ["The search met a lower state, at this charge or another, in which the host had rearranged further or another defect had formed. That state wasn't taken as a start.", "The quadrupole coupling of Al may be somewhat too small, through its PAW file."], "structure_in_HSE06": {"in_words": "One Al lies 0.32 Å from a 7-fold site of Hf, with 6 O at 1.86 to 2.01 Å. One Si lies 0.73 Å from a 7-fold site of Hf, with 4 O at 1.64 to 1.66 Å. Those two atoms are 3.25 Å apart.", "atoms_as_element_x_y_z_spin": ["Al -0.40 -0.94 1.26 0.00", "Si 0.40 0.94 -1.26 -0.01", "O 1.09 -0.11 -2.32 0.00", "O 0.64 0.49 0.30 0.02", "O 1.43 2.25 -1.27 0.00", "O -1.23 0.65 -1.37 0.36", "O 1.17 -1.92 1.36 0.00", "O 0.26 -0.14 2.87 0.00", "O -1.19 -1.92 -0.29 0.00", "O -1.91 0.28 1.75 0.00", "O -1.51 -2.30 2.23 0.00", "O -1.30 0.24 -3.46 0.58", "Hf 2.37 1.79 0.64 0.00", "O -1.26 3.09 -0.32 0.00"]}, "spin_on_all_atoms_by_element": {"HSE06": {"Al": 0.0, "Hf": -0.02, "O": 1.02, "Si": -0.01}, "DD-PBE0": {"Al": 0.0, "Hf": -0.02, "O": 1.02, "Si": -0.01}, "r²SCAN": {"Al": 0.0, "Hf": -0.02, "O": 1.02, "Si": -0.01}, "PBEsol": {"Al": 0.0, "Hf": -0.01, "O": 1.01, "Si": 0.0}}, "isotopes": {"²⁹Si": {"I": "1/2", "γ/2π_MHz/T": -8.465, "natural_abundance_percent": 4.6832, "tests_on_radicals": {"with s-like spin": {"all_electron_a_in_HSE06_MHz": -416, "VASP's_error_percent": {"HSE06": 1, "r²SCAN": -5, "PBEsol": 2}}, "with pure p spin": {"all_electron_a_in_HSE06_MHz": -145, "VASP's_error_percent": {"HSE06": 3, "r²SCAN": -15, "PBEsol": 8}}, "VASP's_error_in_b_in_HSE06_percent": -1}}, "²⁷Al": {"I": "5/2", "γ/2π_MHz/T": 11.103, "Q_barn": 0.1466, "natural_abundance_percent": 100.0, "tests_on_radicals": {"with s-like spin": {"all_electron_a_in_HSE06_MHz": 640, "VASP's_error_percent": {"HSE06": -1, "r²SCAN": -5, "PBEsol": 0}}, "with pure p spin": {"all_electron_a_in_HSE06_MHz": -118, "VASP's_error_percent": {"HSE06": 4, "r²SCAN": 11, "PBEsol": -4}}, "VASP's_error_in_b_in_HSE06_percent": 0}}, "¹⁷O": {"I": "5/2", "γ/2π_MHz/T": -5.774, "Q_barn": -0.0256, "natural_abundance_percent": 0.038, "tests_on_radicals": {"with s-like spin": {"all_electron_a_in_HSE06_MHz": -275, "VASP's_error_percent": {"HSE06": 3, "r²SCAN": 15, "PBEsol": 6}}, "with pure p spin": {"all_electron_a_in_HSE06_MHz": -58.8, "VASP's_error_percent": {"HSE06": 5, "r²SCAN": 69, "PBEsol": 19}}, "VASP's_error_in_b_in_HSE06_percent": 2}}, "¹⁷⁷Hf": {"I": "7/2", "γ/2π_MHz/T": 1.728, "Q_barn": 3.37, "natural_abundance_percent": 18.6, "tests_on_radicals": {"with pure d spin": "none", "with s-like spin": {"all_electron_a_in_HSE06_MHz": 511, "VASP's_error_percent": {"HSE06": 10, "r²SCAN": 10, "PBEsol": 12}}, "VASP's_error_in_b_in_HSE06_percent": -7}}}, "about_the_shells": "No symmetry was imposed on the runs. The approximate point group has those of the crystal's operations that keep the nearby atoms within 0.07 Å (0.2 Å in a flexible network, if its bonds match), and the main spins and their couplings within 15%, in HSE06 or on a mesh if one was run. Spins and tensors are averaged over it, since the supercell and its k-point often have less symmetry than the defect. Where they split like nuclei by more than that, the group found is too low. A shell is the nuclei of one element that lie about as far from the defect's middle and whose principal values match within about 5% of the largest, by symmetry or by chance. Its values are their mean, and its place, neighbours and axis are those of one of them. Only the defect's own atoms, those with the most spin and the most strongly coupled are given, and none that lies nearly as close to the defect's image in the next cell. The values are for one frozen structure, whose spin can be gathered on fewer atoms than ESR finds. A real centre that hops or tunnels between like distortions shows their average, and one on another of the host's sites may differ.", "approximate_point_group": "C1", "shells": [{"nucleus": "²⁹Si", "count": 1, "role": "the defect's own", "place_Å": "0.40 0.94 -1.26", "from_the_nearest_atom_with_the_most_spin_Å": 2.87, "neighbours": "4 O at 1.64 to 1.66 Å", "spin_on_each_atom": {"HSE06": -0.006, "DD-PBE0": -0.005, "r²SCAN": -0.006, "PBEsol": -0.003}, "spin_in_its_sphere_in_HSE06": {"s": -0.002, "p": -0.004, "d": 0.001}, "isotropic_a_MHz": {"HSE06": 17.7, "DD-PBE0": 17.4, "r²SCAN": 18.9, "PBEsol": 16.2}, "axial_b_MHz": {"HSE06": -0.62, "DD-PBE0": -0.62, "r²SCAN": -0.56, "PBEsol": -0.58}, "principal_values_in_HSE06_MHz": [18.8, 18.0, 16.5], "axis_of_b_in_HSE06": "0.84 0.40 0.37"}, {"nucleus": "²⁷Al", "count": 1, "role": "the defect's own", "place_Å": "-0.40 -0.94 1.26", "from_the_nearest_atom_with_the_most_spin_Å": 4.95, "neighbours": "6 O at 1.86 to 2.01 Å", "spin_on_each_atom": {"HSE06": 0.0, "DD-PBE0": 0.0, "r²SCAN": 0.0, "PBEsol": 0.0}, "isotropic_a_MHz": {"HSE06": 0.1, "DD-PBE0": 0.12, "r²SCAN": 0.23, "PBEsol": 0.46}, "axial_b_MHz": {"HSE06": 0.31, "DD-PBE0": 0.31, "r²SCAN": 0.31, "PBEsol": 0.31}, "principal_values_in_HSE06_MHz": [0.72, -0.22, -0.2], "axis_of_b_in_HSE06": "0.25 -0.49 0.83", "quadrupole_coupling_eQVzz/h_MHz": {"HSE06": 5.92, "DD-PBE0": 5.91, "r²SCAN": 5.66, "PBEsol": 5.75}, "η_in_HSE06": 0.49}, {"nucleus": "¹⁷O", "count": 1, "role": "the one with the most spin in HSE06", "place_Å": "-1.30 0.24 -3.46", "neighbours": "1 O at 2.13 Å and 3 Hf at 2.14 to 2.20 Å", "spin_on_each_atom": {"HSE06": 0.579, "DD-PBE0": 0.571, "r²SCAN": 0.543, "PBEsol": 0.489}, "spin_in_its_sphere_in_HSE06": {"s": 0.014, "p": 0.496}, "isotropic_a_MHz": {"HSE06": -82.1, "DD-PBE0": -78.3, "r²SCAN": -106, "PBEsol": -54.4}, "core's_part_of_a_in_HSE06_MHz": 80.5, "axial_b_MHz": {"HSE06": -93.8, "DD-PBE0": -92.5, "r²SCAN": -88.3, "PBEsol": -77.5}, "principal_values_in_HSE06_MHz": [-270, 12.3, 11.2], "axis_of_b_in_HSE06": "0.19 0.36 0.91", "quadrupole_coupling_eQVzz/h_MHz": {"HSE06": -8.4, "DD-PBE0": -8.24, "r²SCAN": -7.53, "PBEsol": -6.33}, "η_in_HSE06": 0.12}, {"nucleus": "¹⁷O", "count": 1, "place_Å": "-1.23 0.65 -1.37", "from_the_nearest_atom_with_the_most_spin_Å": 2.13, "neighbours": "1 Si at 1.66 Å and 2 Hf at 2.19 to 2.71 Å", "spin_on_each_atom": {"HSE06": 0.359, "DD-PBE0": 0.36, "r²SCAN": 0.359, "PBEsol": 0.355}, "spin_in_its_sphere_in_HSE06": {"s": 0.011, "p": 0.31}, "isotropic_a_MHz": {"HSE06": -69.6, "DD-PBE0": -66.7, "r²SCAN": -82.7, "PBEsol": -48.8}, "core's_part_of_a_in_HSE06_MHz": 51.0, "axial_b_MHz": {"HSE06": -60.3, "DD-PBE0": -60.4, "r²SCAN": -59.8, "PBEsol": -56.9}, "principal_values_in_HSE06_MHz": [-190, -9.95, -8.69], "axis_of_b_in_HSE06": "0.07 0.02 1.00", "quadrupole_coupling_eQVzz/h_MHz": {"HSE06": 5.75, "DD-PBE0": 5.74, "r²SCAN": 5.6, "PBEsol": 5.35}, "η_in_HSE06": 0.33}, {"nucleus": "¹⁷O", "count": 1, "place_Å": "-0.73 0.28 -5.88", "from_the_nearest_atom_with_the_most_spin_Å": 2.49, "neighbours": "4 Hf at 2.14 to 2.32 Å", "spin_on_each_atom": {"HSE06": 0.039, "DD-PBE0": 0.04, "r²SCAN": 0.047, "PBEsol": 0.054}, "spin_in_its_sphere_in_HSE06": {"s": 0.002, "p": 0.035}, "isotropic_a_MHz": {"HSE06": -14.3, "DD-PBE0": -14.0, "r²SCAN": -16.6, "PBEsol": -12.2}, "core's_part_of_a_in_HSE06_MHz": 5.63, "axial_b_MHz": {"HSE06": -7.06, "DD-PBE0": -7.17, "r²SCAN": -8.26, "PBEsol": -8.87}, "principal_values_in_HSE06_MHz": [-28.4, -7.3, -7.15], "axis_of_b_in_HSE06": "-0.35 -0.16 0.92", "quadrupole_coupling_eQVzz/h_MHz": {"HSE06": -0.8, "DD-PBE0": -0.8, "r²SCAN": -0.85, "PBEsol": -0.86}, "η_in_HSE06": 0.39}, {"nucleus": "¹⁷⁷Hf", "count": 1, "place_Å": "-2.23 -1.17 -2.06", "from_the_nearest_atom_with_the_most_spin_Å": 2.2, "neighbours": "7 O at 2.05 to 2.20 Å", "spin_on_each_atom": {"HSE06": -0.011, "DD-PBE0": -0.011, "r²SCAN": -0.01, "PBEsol": -0.008}, "spin_in_its_sphere_in_HSE06": {"p": -0.001, "d": -0.01}, "isotropic_a_MHz": {"HSE06": -18.3, "DD-PBE0": -17.7, "r²SCAN": -17.2, "PBEsol": -14.3}, "axial_b_MHz": {"HSE06": -0.95, "DD-PBE0": -0.92, "r²SCAN": -0.91, "PBEsol": -0.69}, "principal_values_in_HSE06_MHz": [-20.2, -17.7, -17.1], "axis_of_b_in_HSE06": "0.55 0.78 -0.28"}, {"nucleus": "¹⁷⁷Hf", "count": 1, "place_Å": "-1.85 1.91 -4.68", "from_the_nearest_atom_with_the_most_spin_Å": 2.14, "neighbours": "7 O at 2.03 to 2.32 Å", "spin_on_each_atom": {"HSE06": -0.005, "DD-PBE0": -0.004, "r²SCAN": -0.005, "PBEsol": -0.003}, "spin_in_its_sphere_in_HSE06": {"d": -0.004}, "isotropic_a_MHz": {"HSE06": -13.7, "DD-PBE0": -13.3, "r²SCAN": -14.3, "PBEsol": -11.9}, "axial_b_MHz": {"HSE06": -0.35, "DD-PBE0": -0.34, "r²SCAN": -0.29, "PBEsol": -0.17}, "principal_values_in_HSE06_MHz": [-14.4, -13.4, -13.2], "axis_of_b_in_HSE06": "0.21 -0.06 0.98"}, {"nucleus": "¹⁷⁷Hf", "count": 1, "place_Å": "0.41 -0.77 -4.27", "from_the_nearest_atom_with_the_most_spin_Å": 2.15, "neighbours": "7 O at 2.02 to 2.29 Å", "spin_on_each_atom": {"HSE06": -0.004, "DD-PBE0": -0.003, "r²SCAN": -0.004, "PBEsol": -0.001}, "spin_in_its_sphere_in_HSE06": {"d": -0.005}, "isotropic_a_MHz": {"HSE06": -11.1, "DD-PBE0": -10.8, "r²SCAN": -11.8, "PBEsol": -9.96}, "axial_b_MHz": {"HSE06": 1.26, "DD-PBE0": 1.28, "r²SCAN": 1.28, "PBEsol": 1.33}, "principal_values_in_HSE06_MHz": [-12.6, -12.2, -8.61], "axis_of_b_in_HSE06": "0.97 0.03 -0.22"}], "agreement_between_methods": {"about": "Each is against HSE06. The overlap is 1 − Σ|s − s′|/Σ(|s| + |s′|) over all atoms, and is 1 where their spins are the same. The counts and the mean are over the shells above that have a principal value of 5 MHz or more in HSE06, and the mean is of the changes' sizes, in the principal value whose axis lies nearest to that of HSE06's largest. DD-PBE0 has nearly HSE06's share of exact exchange in this host, so their agreement is little test.", "DD-PBE0": {"overlap_of_the_atoms'_spins": 0.99, "shells_with_the_same_sign_of_a": "7 of 7", "same_strongest_shell": true, "mean_change_in_the_largest_principal_value_percent": 2}, "r²SCAN": {"overlap_of_the_atoms'_spins": 0.97, "shells_with_the_same_sign_of_a": "7 of 7", "same_strongest_shell": true, "mean_change_in_the_largest_principal_value_percent": 7}, "PBEsol": {"overlap_of_the_atoms'_spins": 0.91, "shells_with_the_same_sign_of_a": "7 of 7", "same_strongest_shell": true, "mean_change_in_the_largest_principal_value_percent": 14}}, "host_crystal": {"space_group": "P2_1/c", "primitive_cell_Å": ["5.1136 0.0000 -0.0068", "0.0000 5.1816 0.0000", "-0.8647 0.0000 5.2237"], "supercell_matrix": [[-1, 2, -1], [1, 2, 1], [2, -1, -1]], "nearest_image_Å": 12.4}, "run_times": ["a rough start in PBEsol or PBEsol+U, an HSE06 relaxation, and the couplings in HSE06 and then in the three other methods, in VASP (144 atoms): 9,061 s on 16 vCPUs (AMD EPYC)."]}